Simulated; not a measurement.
{"formula": "Sr2PbZrO6", "space_group": "P2_1/c", "property": "effective masses", "method": {"name": "r²SCAN without spin–orbit coupling or phonons, as the bare bands' conductivity masses, averaged over each edge's carriers at 300 K", "program": "The DFT code and BoltzTraP2 26.3.1", "known_error": "In our tests against HSE06 with spin–orbit coupling, r²SCAN's mean masses were 8% off for the electrons of 12 semiconductors and 13% off for the holes of nine, which were mostly too light."}, "notes": ["A carrier's mass is the harmonic mean over directions.", "The distance to the next band is the least at one k-point, among the states within 0.1 eV of the edge.", "Coordinates of k are in the reciprocal axes of the conventional cell.", "The remaining notes are on the crystal's structure and ground state.", "The gap in r²SCAN is typically 20 to 30% too narrow, by our tests."], "structure": {"cell": {"a": 5.828, "b": 5.91, "c": 10.123, "beta": 125.13}, "sites": [["Sr", "4e", 0.2405, 0.0388, 0.7495], ["Pb", "2a", 0, 0, 0], ["Zr", "2d", 0.5, 0, 0.5], ["O", "4e", 0.1707, 0.2051, 0.4572], ["O", "4e", 0.2508, 0.7147, 0.4549], ["O", "4e", 0.3379, 0.025, 0.2547]], "relaxed_in": "r²SCAN", "starting_structure": "a calculated one from the Alexandria database"}, "values": {"electron_mass_mₑ": 0.5, "electron_masses_by_direction_mₑ": {"at 8° from the normal to the ab plane": 0.45, "along b": 0.5, "at 8° from a": 0.56}, "electron_density_of_states_mass_mₑ": 0.54, "effective_density_of_conduction_states_at_300_K_per_cm3": 1e+19, "conduction_bottom_at": "Γ", "distance_to_the_next_conduction_band_eV": 0.0, "hole_mass_mₑ": 2.9, "hole_masses_by_direction_mₑ": {"along a": 2.5, "along b": 2.6, "normal to the ab plane": 3.8}, "hole_density_of_states_mass_mₑ": 8.2, "effective_density_of_valence_states_at_300_K_per_cm3": 5.9e+20, "valence_top_at": "zone-boundary point k = (0.5, 0, 0)", "distance_to_the_next_valence_band_eV": 0.0}, "ground_state": {"method": "r²SCAN", "program": "dft", "energy_above_hull_meV_per_atom": 0, "magnetic_order": "none"}, "run_times": {"this_property": ["r²SCAN single point with band energies, 6 runs (20 atoms, 36 k-points): from 11 s (bands at 63 k-points) to 47 s (bands at 289 k-points) on 16 vCPUs (Intel Xeon), summing to 2.3 min.", "BoltzTraP2, band interpolation and Boltzmann transport (20 atoms, 12 bands, 625 irreducible k-points): 24 s on 4 vCPUs (AMD EPYC).", "Together these used 38 vCPU-minutes."]}}